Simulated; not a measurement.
{"formula": "MgCo6Ge6", "space_group": "P6/mmm", "property": "relaxed structure and formation energy", "method": {"name": "r²SCAN", "program": "dft", "known_error": "On alloys and other crystals with few anions or none in our tests, it missed measured formation enthalpies by 0.05 eV per atom and volumes by 1.5% on average. Its competing phases and elements may have used one too. Put on one zero, their energies agreed within 0.13 meV per atom in nine of ten, but about one magnetic run in fifty ended in another state."}, "notes": ["A learned potential took the relaxation's first steps, and DFT finished it. No distortion of lower symmetry was looked for, except any that an order of spins or orbitals brings, so the crystal may be unstable against one.", "The hull is built from a list of measured and predicted phases of these elements, in the same method. Most of those were relaxed by a learned potential and then loosely by DFT, which in a few left the potential's cell as it was.", "In our tests the cohesive energies of 22 transition metals missed by 0.4 eV per atom on average, and a compound carries its elements' errors in proportion.", "The states at the Fermi level are averaged over about 0.1 eV.", "A label such as Ge1 counts that element's sites, in the structure's order.", "The formation energy is relative to hcp Mg, ferromagnetic fcc Co (lower in r²SCAN than its usual form) and diamond Ge.", "Our list of phases has no other structure of this formula, so none was compared.", "r²SCAN puts the magnetic metals Cr, Fe and Co too low in energy beside many of their compounds, so one that has been made can seem unstable, most of all where that element is among its competing phases. In our tests, the formation energies of CoSb, Co₂P, Zr₂Co, HfCo₂, FeGe, FeSi and Cr₃Si lay about 0.1 to 0.2 eV per atom above measured ones, but those of Pt's alloys with Cr or Fe (CrPt₃, FePt, FePt₃ and Fe₃Pt) lay about as far below."], "structure": {"cell": {"a": 5.017, "c": 7.622}, "sites": [["Mg", "1a", 0, 0, 0], ["Co", "6i", 0.5, 0, 0.2502], ["Ge", "2c", "1/3", "2/3", 0], ["Ge", "2d", "1/3", "2/3", 0.5], ["Ge", "2e", 0, 0, 0.3373]], "relaxed_in": "r²SCAN", "before_relaxation": {"source": "a measured one from the Crystallography Open Database", "space_group": "P6/mmm", "cell": {"a": 5.071, "c": 7.745}, "sites": [["Mg", "1a", 0, 0, 0], ["Co", "6i", 0.5, 0, 0.2496], ["Ge", "2c", "1/3", "2/3", 0], ["Ge", "2d", "1/3", "2/3", 0.5], ["Ge", "2e", 0, 0, 0.3385]]}}, "values": {"formation_energy_eV_per_atom": -0.079, "energy_above_hull_meV_per_atom": 50, "cohesive_energy_eV_per_atom": 4.18, "band_gap_eV": 0.0, "states_at_fermi_level_per_eV_per_atom": 0.33, "unenhanced_sommerfeld_coefficient_mJ_per_K2_per_mol_of_atoms": 0.78, "density_g_per_cm3": 8.13, "volume_Å3_per_atom": 12.78, "magnetic_order": "none", "dimensions_of_bonding": 3, "is_polar": false, "nearest_neighbours_Å": {"Co–Ge": 2.39, "Ge–Ge": 2.48, "Mg–Ge": 2.57}, "neighbours": {"Mg": "8 Ge (2 at 2.57 and 6 at 2.90 Å, the nearest two 180° apart)", "Co": "6 Ge (4 at 2.39 and 2 at 2.59 Å) and 4 Co at 2.51 Å", "Ge1": "6 Co at 2.39 Å, 3 Mg at 2.90 Å and 3 Ge at 2.90 Å", "Ge2": "6 Co at 2.39 Å", "Ge3": "1 Ge at 2.48 Å, 1 Mg at 2.57 Å and 6 Co at 2.59 Å"}, "shortest_distances_of_other_pairs_Å": {"Mg–Co": 3.15}, "lowest_mixture_of_other_formulas": [{"formula": "CoGe", "space_group": "Pnma", "share_of_atoms": 0.769, "formation_energy_eV_per_atom": -0.104, "structure_is_by_analogy": true}, {"formula": "MgCoGe", "space_group": "P4/nmm", "share_of_atoms": 0.231, "formation_energy_eV_per_atom": -0.212, "structure_is_from": "the Materials Project"}], "energy_above_that_mixture_meV_per_atom": 50}, "measured": ["Measured at an unlisted temperature: a = 5.071 Å and c = 7.745 Å (Chemistry - A European Journal 12, 1924, 2006; COD 1534580). The relaxed volume is 3.7% smaller. In the measured cell, the relaxed fractional coordinates put every atom within 0.01 Å of its measured place.", "Measured: volume 13.27 Å³/atom (diffraction)."], "notes_on_the_results": {"notes": ["The relaxed crystal is itself among the listed phases, one from the Materials Project, and the Materials Project or the COD lists a sample in its space group.", "No lower state came from starting with parallel or opposed spins."]}, "run_times": {"relaxation_and_ground_state": ["r²SCAN single point, 7 runs (13 atoms): from 10 s (245 k-points, light settings) to 34 s (245 k-points, spin-polarised, light settings) on 4 vCPUs (AMD EPYC), summing to 2.1 min.", "r²SCAN single point, 4 runs (spin-polarised, light settings): from 11 s (26 atoms, 147 k-points) to 19 s (13 atoms, 245 k-points) on 16 vCPUs (AMD EPYC), summing to 56 s.", "r²SCAN relaxation (13 atoms, 320 k-points, 6 steps): 10 s on 16 vCPUs (AMD EPYC).", "r²SCAN single point with band energies (13 atoms, 320 k-points, bands at 129 k-points): 10 s on 16 vCPUs (AMD EPYC).", "Together these used 29 vCPU-minutes."]}}